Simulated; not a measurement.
{"material": "amorphous SiO₂/largely crystalline HfO₂ with an oxide layer of 75% Pr and 25% Gd", "family": "dipole layers between amorphous silica and largely crystalline hafnia", "design": {"dopant": "Pr", "codopant": "Gd", "share": 25}, "added_cations_1e14_per_cm2": {"Gd": 1.81, "Pr": 5.44}, "method": "Learned potentials made this structure. NEP89 quenched the two films, and PET-MAD relaxed them, and then, with every mass set to 25 u, melted the middle of the stack at 5000 K, held it at 3200 K for 4.5 ps, cooled it to 1400 K in 9 ps and then to 100 K, and relaxed it. r²SCAN in VASP at 420 eV (PAW, Γ point, dipole correction) then relaxed it for up to 12 steps, towards 0.12 eV/Å. Atoms tagged 0 stayed where the potentials put them, and those tagged 2 moved as one body. A threshold shift is the vacuum step of a blank, which is the same stack with a layer of HfO₂, less this stack's. The learned potential is poor for open 4f shells, so it melted Y in place of Gd, and only the DFT relaxation tells the two apart. There Gd is trivalent, with its 4f electrons held in the core, so their levels are left out of the gap. The learned potential is poor for open 4f shells, so it melted La in place of Pr, and only the DFT relaxation tells the two apart. There Pr is trivalent, with its 4f electrons held in the core, so their levels are left out of the gap. Our DFT code has no PAW file of Eu, Gd or Yb with 4f in the core, so VASP calculated these cells. The undoped ones are our DFT code's.", "check_against_measurements": "This method missed its check: for six elements, differences between mean shifts were 0.32 V off, where 0.25 was allowed and predicting no change gives 0.44. That supports a large change's direction, and not its size. The other quantities are unchecked. Measured with Gd alone, in other stacks: about −0.35 V from a cap of unknown dose, though +0.11 V without the gate's silicon overlayer (Caraveo-Frescas et al., Applied Physics Letters, 2012). No measured shift was compared for Pr.", "limits": "There is no silicon channel, gate metal or fixed charge, and the layer was put at the interface by hand. The potentials have no explicit long-range electrostatics. PET-MAD's energies favour large dipoles more than r²SCAN's do, so it probably exaggerates differences between layers. The slab's free faces can set its gap. The melt's height is fixed by an assumed volume for each oxide, which the added thickness mostly repeats.", "note": "This is one small glass. Its step scatters from glass to glass by 0.6 to 1.2 V, depending on the layer, so only the mean of many is a prediction. A state's shares are of its weight inside VASP's PAW spheres, and another division would give other shares.", "caution": "Some of these results are doubtful; see the notes after them.", "zero_of_the_shifts": "The blank only adds HfO₂ to HfO₂, which should shift nothing, yet its vacuum step lies 0.26 ± 0.05 V from that of the stack with no layer, for an unknown cause. So the zero of these shifts is unsure by about that much, and those from the blank were mostly more negative than the measured ones.", "threshold_shift_of_all_cells_V": {"mean": -0.551, "standard_error": 0.065, "cells": 128, "mean_from_the_stack_with_no_layer": -0.287}, "r2SCAN": {"vacuum_step_hafnia_less_silica_eV": -1.809, "slab_gap_eV": 3.903, "highest_filled_state_shares": {"O": 0.97, "Si": 0.01, "Hf": 0.0, "Pr": 0.01, "Gd": 0.0}, "lowest_empty_state_shares": {"O": 0.13, "Si": 0.0, "Hf": 0.86, "Pr": 0.01, "Gd": 0.0}, "threshold_shift_V": 0.386, "largest_force_left_eV_per_angstrom": 0.116, "dopants": {"Gd": {"effective_coordination_number": 5.37, "oxygen_bond_angstrom": 2.298, "share_of_its_oxygens_on_Si": 0.33, "share_of_its_oxygens_on_Hf": 0.67}, "Pr": {"effective_coordination_number": 5.25, "oxygen_bond_angstrom": 2.406, "share_of_its_oxygens_on_Si": 0.43, "share_of_its_oxygens_on_Hf": 0.64}}, "Si_O_Si_bridges": 41, "oxygens_on_one_Si": 14, "O_O_bonds": 0}, "structure_from_the_learned_potentials": {"cell_angstrom": [10.5, 10.5, 29.0], "elements": "O O Si O O O O O O Si Si O Si Si Si O O O Si O O O Si O O O Si Si O O Si O O O Si O Si O O Si O O O O O Si O Si O Si Si O O Si Si Si O O O O O Si O O O O Si Si O O O O Hf Hf O Hf O O Hf O Hf O O Hf Hf O Hf O Hf O O O O O O Hf O O O O O Hf O Hf O O Hf Hf O O Hf O O O O O O O O O Hf O O O O Hf O O Hf Hf Hf O O Hf O Hf Hf O O O O O Hf O O O O O Pr O O O Gd O O Pr Pr Pr Gd O Pr Pr O O", "tags": "10000100011111010100010000011110100100011101110110011100100100010010101011121212111122212122221111112211112121212221212212112212111122222222112211111111111111111111", "positions_angstrom": [[5.184, 4.635, 9.998], [2.27, 1.735, 8.233], [4.449, 5.534, 6.035], [8.019, 7.15, 5.043], [8.524, 3.012, 6.267], [0.197, 2.81, 10.825], [5.318, 6.712, 5.294], [0.569, 9.319, 8.483], [6.514, 10.289, 7.533], [2.937, 0.767, 9.371], [0.024, 6.044, 14.204], [5.914, 8.575, 9.63], [0.635, 8.101, 11.834], [1.451, 10.354, 12.023], [6.81, 8.898, 8.35], [0.116, 7.092, 12.947], [5.598, 1.404, 5.67], [8.334, 9.06, 8.972], [6.651, 0.181, 5.935], [6.735, 7.722, 7.24], [9.37, 0.597, 7.686], [5.03, 9.762, 11.735], [8.494, 4.187, 7.38], [1.124, 5.967, 8.158], [9.398, 8.479, 6.734], [2.342, 7.92, 7.012], [1.857, 1.486, 6.645], [9.626, 3.683, 10.042], [4.358, 1.234, 9.993], [4.943, 5.027, 17.538], [7.28, 3.043, 11.927], [7.057, 4.287, 8.08], [6.376, 4.372, 12.232], [2.818, 5.676, 5.941], [5.484, 4.293, 8.425], [10.437, 9.636, 11.837], [4.62, 2.615, 6.168], [8.17, 0.663, 5.498], [8.886, 5.684, 6.964], [6.023, 8.494, 11.251], [0.104, 4.506, 13.747], [5.467, 6.962, 11.629], [1.88, 10.378, 6.413], [3.89, 5.17, 12.42], [8.129, 3.332, 10.593], [0.87, 5.936, 9.77], [4.791, 5.529, 7.63], [5.873, 3.593, 17.508], [6.452, 8.712, 16.013], [1.972, 9.331, 7.646], [1.638, 6.504, 6.692], [9.93, 5.293, 10.202], [7.384, 8.81, 12.007], [5.21, 5.287, 11.51], [9.27, 1.555, 6.363], [6.573, 7.714, 5.621], [2.038, 5.176, 10.52], [0.367, 1.914, 6.086], [4.869, 4.063, 5.435], [6.462, 1.594, 11.629], [4.868, 2.918, 7.769], [9.285, 6.987, 6.081], [3.149, 9.836, 8.638], [8.15, 2.678, 13.228], [9.59, 3.572, 8.408], [6.321, 9.27, 5.148], [4.98, 0.896, 11.468], [9.541, 9.507, 7.99], [1.977, 0.574, 10.688], [3.066, 2.214, 5.848], [4.023, 1.567, 12.555], [0.346, 6.641, 5.69], [5.044, 5.369, 19.635], [3.145, 1.389, 14.392], [1.478, 5.523, 17.868], [3.191, 0.619, 22.42], [6.644, 0.382, 20.313], [8.44, 9.711, 21.941], [5.403, 9.21, 19.85], [6.689, 7.306, 23.955], [1.355, 7.38, 16.971], [1.2, 0.347, 18.416], [7.342, 6.771, 17.591], [8.437, 7.978, 16.214], [10.19, 5.867, 22.431], [3.186, 4.493, 23.905], [8.444, 3.202, 23.528], [9.871, 7.227, 17.541], [4.942, 8.454, 23.526], [2.157, 8.288, 18.668], [1.442, 6.983, 22.139], [4.939, 1.738, 22.135], [4.941, 6.985, 22.137], [3.188, 9.743, 23.888], [10.153, 2.917, 16.188], [8.46, 10.226, 19.603], [9.843, 8.562, 19.846], [9.145, 9.275, 14.869], [5.89, 3.498, 19.168], [10.03, 5.818, 20.171], [10.189, 7.305, 23.954], [3.191, 5.866, 22.432], [3.469, 7.797, 16.359], [1.35, 4.868, 19.709], [4.939, 7.343, 18.994], [10.297, 0.531, 20.401], [6.69, 5.869, 22.428], [1.51, 1.791, 19.775], [10.194, 2.053, 23.948], [6.934, 5.786, 20.254], [8.441, 8.457, 23.526], [4.457, 0.113, 15.321], [8.446, 4.461, 21.949], [1.445, 1.737, 22.129], [1.436, 9.709, 21.941], [2.456, 3.248, 18.881], [6.693, 9.749, 23.898], [2.926, 0.381, 20.338], [4.946, 9.71, 21.942], [10.195, 4.495, 23.906], [1.139, 9.366, 19.91], [3.19, 2.049, 23.955], [7.219, 8.476, 19.82], [0.105, 3.235, 19.875], [4.936, 4.459, 21.949], [4.94, 3.202, 23.53], [7.38, 3.896, 17.005], [6.691, 4.496, 23.9], [6.121, 0.322, 16.411], [8.563, 7.031, 19.253], [5.375, 7.118, 16.843], [3.154, 5.642, 20.338], [8.439, 6.986, 22.137], [10.192, 0.618, 22.422], [6.69, 2.056, 23.951], [1.441, 8.453, 23.526], [6.69, 0.62, 22.423], [3.193, 7.303, 23.957], [10.19, 9.747, 23.897], [8.442, 1.737, 22.135], [8.46, 9.516, 17.641], [2.089, 1.325, 16.102], [1.443, 3.202, 23.527], [1.441, 4.458, 21.946], [9.128, 6.211, 15.04], [2.099, 8.816, 12.293], [7.659, 0.991, 15.392], [8.583, 1.425, 18.546], [1.88, 3.636, 12.117], [5.321, 6.309, 15.045], [5.05, 10.037, 18.094], [1.483, 0.821, 13.296], [2.942, 10.024, 17.105], [5.316, 2.241, 16.828], [2.895, 3.303, 14.422], [8.286, 3.367, 19.62], [8.312, 10.494, 13.195], [1.796, 3.699, 16.387], [8.58, 3.803, 15.121], [0.74, 7.468, 10.382], [9.989, 0.567, 16.505], [3.683, 7.003, 13.927], [1.085, 9.195, 16.248], [1.388, 6.341, 15.11]]}, "structure_after_r2SCAN": {"cell_angstrom": [10.5, 10.5, 29.0], "elements": "O O Si O O O O O O Si Si O Si Si Si O O O Si O O O Si O O O Si Si O O Si O O O Si O Si O O Si O O O O O Si O Si O Si Si O O Si Si Si O O O O O Si O O O O Si Si O O O O Hf Hf O Hf O O Hf O Hf O O Hf Hf O Hf O Hf O O O O O O Hf O O O O O Hf O Hf O O Hf Hf O O Hf O O O O O O O O O Hf O O O O Hf O O Hf Hf Hf O O Hf O Hf Hf O O O O O Hf O O O O O Pr O O O Gd O O Pr Pr Pr Gd O Pr Pr O O", "tags": "10000100011111010100010000011110100100011101110110011100100100010010101011121212111122212122221111112211112121212221212212112212111122222222112211111111111111111111", "positions_angstrom": [[5.206, 4.611, 9.997], [2.27, 1.735, 8.233], [4.449, 5.534, 6.035], [8.019, 7.15, 5.043], [8.524, 3.012, 6.267], [0.214, 2.766, 10.802], [5.318, 6.712, 5.294], [0.569, 9.319, 8.483], [6.514, 10.289, 7.533], [2.984, 0.778, 9.341], [0.212, 5.956, 14.074], [5.922, 8.542, 9.627], [0.766, 8.096, 11.779], [1.566, 10.359, 11.998], [6.81, 8.898, 8.35], [0.29, 7.07, 12.888], [5.598, 1.404, 5.67], [8.334, 9.061, 8.972], [6.651, 0.181, 5.935], [6.735, 7.722, 7.24], [9.37, 0.597, 7.686], [5.057, 9.753, 11.7], [8.494, 4.187, 7.38], [1.124, 5.967, 8.158], [9.398, 8.479, 6.734], [2.342, 7.92, 7.012], [1.857, 1.486, 6.645], [9.661, 3.674, 10.037], [4.44, 1.204, 9.906], [5.203, 4.915, 17.404], [7.322, 2.996, 11.87], [7.057, 4.287, 8.08], [6.407, 4.308, 12.222], [2.818, 5.676, 5.941], [5.484, 4.293, 8.425], [10.552, 9.632, 11.806], [4.62, 2.615, 6.168], [8.17, 0.663, 5.498], [8.886, 5.684, 6.964], [6.049, 8.474, 11.247], [0.295, 4.431, 13.58], [5.499, 6.936, 11.642], [1.88, 10.378, 6.413], [3.918, 5.12, 12.387], [8.148, 3.346, 10.548], [0.923, 5.903, 9.768], [4.791, 5.529, 7.63], [6.086, 3.463, 17.419], [6.678, 8.628, 15.863], [1.972, 9.331, 7.646], [1.638, 6.504, 6.692], [9.976, 5.282, 10.212], [7.414, 8.8, 11.991], [5.255, 5.248, 11.507], [9.27, 1.555, 6.363], [6.573, 7.714, 5.621], [2.087, 5.107, 10.481], [0.367, 1.914, 6.086], [4.869, 4.063, 5.435], [6.529, 1.542, 11.559], [4.868, 2.918, 7.769], [9.285, 6.987, 6.081], [3.149, 9.836, 8.638], [8.234, 2.582, 13.129], [9.59, 3.572, 8.408], [6.321, 9.27, 5.148], [5.04, 0.875, 11.388], [9.541, 9.507, 7.99], [2.048, 0.626, 10.675], [3.066, 2.214, 5.848], [4.075, 1.607, 12.432], [0.346, 6.641, 5.69], [5.269, 5.252, 19.478], [3.342, 1.369, 14.319], [1.681, 5.418, 17.728], [3.416, 0.449, 22.229], [6.874, 0.227, 20.15], [8.666, 9.541, 21.75], [5.648, 9.068, 19.665], [6.915, 7.136, 23.763], [1.577, 7.258, 16.829], [1.366, 0.196, 18.248], [7.571, 6.687, 17.403], [8.662, 7.911, 16.047], [10.416, 5.697, 22.24], [3.412, 4.323, 23.714], [8.669, 3.032, 23.336], [10.1, 7.118, 17.362], [5.167, 8.284, 23.334], [2.38, 8.158, 18.51], [1.667, 6.813, 21.948], [5.165, 1.568, 21.943], [5.166, 6.815, 21.945], [3.414, 9.573, 23.697], [10.318, 2.8, 16.007], [8.692, 10.092, 19.432], [10.069, 8.423, 19.674], [9.362, 9.228, 14.73], [6.053, 3.352, 19.068], [10.24, 5.659, 19.973], [10.414, 7.135, 23.763], [3.416, 5.696, 22.24], [3.689, 7.676, 16.216], [1.566, 4.71, 19.536], [5.166, 7.218, 18.844], [10.523, 0.382, 20.232], [6.915, 5.699, 22.237], [1.698, 1.643, 19.591], [10.42, 1.882, 23.756], [7.168, 5.642, 20.067], [8.666, 8.287, 23.335], [4.67, 0.054, 15.152], [8.671, 4.291, 21.757], [1.67, 1.567, 21.938], [1.662, 9.538, 21.75], [2.616, 3.096, 18.664], [6.918, 9.579, 23.706], [3.116, 0.227, 20.144], [5.171, 9.54, 21.751], [10.421, 4.325, 23.714], [1.354, 9.228, 19.734], [3.416, 1.879, 23.763], [7.456, 8.343, 19.614], [0.317, 3.085, 19.722], [5.162, 4.289, 21.757], [5.165, 3.032, 23.338], [7.635, 3.767, 17.022], [6.916, 4.326, 23.708], [6.33, 0.212, 16.252], [8.802, 6.912, 19.053], [5.614, 7.007, 16.674], [3.37, 5.471, 20.164], [8.665, 6.816, 21.946], [10.418, 0.448, 22.23], [6.916, 1.885, 23.759], [1.666, 8.282, 23.334], [6.916, 0.45, 22.231], [3.418, 7.133, 23.766], [10.415, 9.577, 23.705], [8.667, 1.567, 21.943], [8.731, 9.382, 17.491], [2.278, 1.249, 15.999], [1.669, 3.031, 23.336], [1.666, 4.287, 21.755], [9.323, 6.123, 14.915], [2.227, 8.823, 12.218], [7.864, 0.904, 15.262], [8.817, 1.285, 18.398], [1.987, 3.522, 12.055], [5.55, 6.202, 14.914], [5.322, 9.909, 17.925], [1.632, 0.814, 13.276], [3.161, 9.918, 16.968], [5.554, 2.137, 16.674], [3.081, 3.268, 14.35], [8.499, 3.269, 19.448], [8.449, 10.486, 13.078], [1.909, 3.6, 16.256], [8.705, 3.721, 15.021], [0.842, 7.453, 10.338], [10.203, 0.442, 16.352], [3.796, 6.92, 13.862], [1.301, 9.057, 16.09], [1.588, 6.21, 14.983]]}, "notes_on_the_results": {"known_limit": "Where our DFT code holds a lanthanide's 4f shell in the core, it uses pslibrary's PAW files with an added f projector. That projector was set by agreement with VASP, so a repeat in VASP isn't wholly independent. "}, "run_times": ["melt and quench of 2 cells with the learned potential PET-MAD, 64 runs (164 atoms): 1,934 to 5,823 s each on 4 vCPUs (AMD EPYC, Intel Xeon).", "r²SCAN relaxation in VASP, 128 runs (164 atoms): 898 to 4,539 s each on 16 vCPUs (AMD EPYC, Intel Xeon).", "HSE06 single point in VASP, 4 runs (164 atoms): 1,324 to 2,390 s each on 16 vCPUs (AMD EPYC, Intel Xeon)."]}